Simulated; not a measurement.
{"formula": "HgIn2Te4", "space_group": "I-42m", "property": "a first look at the mean thermal expansion and, from orthorhombic up, each axis's", "method": {"name": "quasi-harmonic phonons in a learned potential, starting from the crystal as relaxed in r²SCAN+rVV10", "program": "the learned potential PET-MAD", "settings": {"potential": "PET-MAD"}, "run_in": "PET-MAD", "by_quantity": ["bulk modulus: PET-MAD, Reuss's bound at 300 K, on a structure that the potential relaxed and DFT didn't", "Grüneisen parameter: PET-MAD, quasi-harmonic to first order, on a structure that the potential relaxed and DFT didn't, at 300 K", "heat capacity: PET-MAD, quasi-harmonic to first order, at constant pressure, on a structure that the potential relaxed and DFT didn't, at 300 K", "linear thermal expansion: PET-MAD, quasi-harmonic to first order, on a structure that the potential relaxed and DFT didn't, at 300 K; a mean over directions"], "in_general": "The potential, not DFT, relaxes the crystal, whose phonons are calculated with it pulled and pushed. Grüneisen's relation gives the expansion, at the volume of 0 K. A potential's phonons can change erratically with strain. Which axis expands most is often wrong. The potential gives the forces and stresses. Our own scripts relax the crystal and take its compliance and force constants by finite differences, phonopy interpolates those, and the scripts sum over the modes.", "caveats": ["This first-order formula was chosen here over the full quasi-harmonic one because it matched measured expansions better, and this crystal may have been among those compared.", "Two orderings of Hg and In have been reported. This is the one in I-42m, and the one in I-4 is calculated apart."]}, "caution": "Some of these results are doubtful; see the notes after them.", "values": {"mean_linear_thermal_expansion_at_300_K_by_a_learned_potential_in_10⁻⁶/K": 10.0, "mean_linear_thermal_expansion_from_300_to_1000_K_by_a_learned_potential_in_10⁻⁶/K": null, "mean_Grüneisen_parameter_at_300_K_by_a_learned_potential": 0.7, "thermal_pressure_coefficient_at_300_K_by_a_learned_potential_in_MPa/K": 0.79, "Reuss_bulk_modulus_at_300_K_by_a_learned_potential_in_GPa": "25.3 (and 26.5 at 0 K without vibrations)", "heat_capacity_at_constant_pressure_at_300_K_by_a_learned_potential_in_J/(K·mol_of_atoms)": 24.5, "thermal_expansion_along_a_at_300_K_by_a_learned_potential_in_10⁻⁶/K": 2.3, "thermal_expansion_along_b_at_300_K_by_a_learned_potential_in_10⁻⁶/K": 2.3, "thermal_expansion_along_c_at_300_K_by_a_learned_potential_in_10⁻⁶/K": 25.4}, "structure": {"cell": {"a": 6.217, "c": 12.663}, "sites": [["Hg", "2a", 0, 0, 0], ["In", "4d", 0, 0.5, 0.25], ["Te", "8i", 0.2794, 0.2794, 0.1131]], "relaxed_in": "r²SCAN+rVV10", "starting_structure": "a guess, made by ordering Hg and In as in a defect stannite, in the cell of an entry of the Crystallography Open Database"}, "notes_on_the_results": {"notes": ["Thermal expansion, quasi-harmonic to first order, in the learned potential PET-MAD, which learned r²SCAN. The potential itself relaxed the crystal, to 35.86 Å³ per atom, and every value here is for that structure, which DFT didn't relax. The phonons are on a dense mesh, with the crystal pulled and pushed a little. The axes are those of its cell in I-42m, with a = 6.27 and c = 12.79 Å. The values along them are very unsure: the length of our pulls alone can part two equivalent directions by 10 × 10⁻⁶/K, as it did when hcp Zr was treated as orthorhombic. It leaves out electrons, spins, defects, melting and other changes of phase, and any anharmonicity beyond the modes' shift with strain.", "At 300 K the mean linear coefficient is 10.0 × 10⁻⁶/K: 2.3 across c and 25.4 along c. The mean coefficient is 8.1 at 100 K, 9.7 at 200 K, 10.1 at 400 K, 10.2 at 500 K and 10.3 at 700 K. By 1000 K its length along an axis has changed by over 1.7%, beyond which this first-order theory isn't trusted. At face value, and if the crystal stays solid, it gives an average of 10.2 from 300 to 1000 K, which isn't counted as a result. The modes and the stiffness are kept as at 0 K, so a real crystal's coefficient usually rises further when hot.", "At 300 K the coefficient is the mean Grüneisen parameter, 0.70, times the heat capacity, 1.13 J/(K cm³), over three times the bulk modulus, 26.2 GPa by Reuss's bound, all at the volume that zero-point motion gives at 0 K. The first two multiply to the thermal pressure coefficient, by which the pressure rises at fixed volume: 0.79 MPa/K.", "The lowest third of the modes, at 39 cm⁻¹ on average and with 45% of their kinetic energy on Te, have a Grüneisen parameter of 0.39, and add 1.9 × 10⁻⁶/K to the mean coefficient. For the middle third (99 cm⁻¹, 77% on Te) those are 0.78 and 3.7, and for the highest (156 cm⁻¹, 50% on Te) 0.95 and 4.4.", "If the cell were held, the thermal pressure would grow by 0.64 across c and 1.00 along c, in MPa/K. The compliances that turn that into strain, at the volume of 0 K, are S₁₁ + S₁₂ = 24.2, S₁₃ = −13.0 and S₃₃ = 41.8 per TPa.", "Zero-point motion changes the static crystal's volume by +0.25%, and warming to 300 K by a further +0.70%. That takes the bulk modulus from the static crystal's 26.5 GPa to 25.3. The heat capacity at 300 K is 24.4 J/(K·mol of atoms) at constant volume, and 24.5 at constant pressure."], "on_the_method": {"caveats": ["The phonons are on a dense mesh, with the crystal pulled and pushed a little. The axes are those of its cell in I-42m, with a = 6.27 and c = 12.79 Å. The values along them are very unsure: the length of our pulls alone can part two equivalent directions by 10 × 10⁻⁶/K, as it did when hcp Zr was treated as orthorhombic. It leaves out electrons, spins, defects, melting and other changes of phase, and any anharmonicity beyond the modes' shift with strain."]}}, "run_times": {"this_calculation": ["The learned potential PET-MAD, relaxation (7 atoms): 16 s on 4 vCPUs (AMD EPYC).", "The learned potential PET-MAD, relaxation, and quasi-harmonic phonons in supercells (7-atom unit cell): 2.1 min on 4 vCPUs (AMD EPYC).", "Together these used 9.5 vCPU-minutes."]}}